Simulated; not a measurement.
{"formula": "Cu2Al3", "space_group": "P-3m1", "property": "vacancy", "of": {"defect": "Cu vacancy", "charge": 0}, "method": {"name": "r²SCAN supercell, relaxed in a fixed cell", "program": "dft", "known_error": "In 25 pure metals the vacancy's energy was 0.3 eV from the measured one on average and up to 1.1 eV off; no alloy or metallic compound was checked, and of magnetic compounds only two oxides, whose O vacancies were 0.3 and 0.9 eV too high."}, "notes": ["It is in a supercell of 60 atoms that repeats every 9.6 Å.", "In the compound the chemical potential of Cu is at most its element's, and wherever it is lower, the vacancy costs less by as much."], "values": {"formation_energy_with_its_atom_put_in_its_element_eV": 0.74, "the_same_with_no_atom_moved_eV": 0.97, "element_as": "fcc Cu (space group Fm-3m)", "change_of_net_moment_muB": 0.0}, "structure": {"cell": {"a": 4.1, "c": 4.995}, "sites": [["Cu", "2d", "1/3", "2/3", 0.1602], ["Al", "1a", 0, 0, 0], ["Al", "2d", "1/3", "2/3", 0.6501]], "relaxed_in": "r²SCAN", "starting_structure": "a calculated one from the Materials Project"}, "ground_state": {"method": "r²SCAN", "program": "dft", "energy_above_hull_meV_per_atom": 29, "magnetic_order": "none"}, "notes_on_the_results": {"notes": ["Relaxing moves the nearest atoms: 8 Al by 0.04 to 0.14 Å inwards; 3 Cu by 0.01 Å outwards on average.", "A learned potential (PET-OMat) gave DFT its first guess, and found no other low minimum by pushing the atoms around this vacancy."]}, "run_times": {"this_property": ["The learned potential PET-OMat, relaxations of a supercell with a vacancy (59 atoms, 1 defect position): 25 s on 16 vCPUs (AMD EPYC).", "r²SCAN relaxation in a fixed cell, 2 runs (3×3×3 k-mesh): 25 s (59 atoms, 5 steps) and 66 s (60 atoms, 4 steps) on 16 vCPUs (AMD EPYC).", "r²SCAN single point, 4 runs (59 atoms): from 21 s (3×3×3 k-mesh) to 1.7 min (160 k-points) on 16 vCPUs (AMD EPYC), summing to 3.3 min.", "r²SCAN single point, 2 runs (5 atoms): 4 s (324 k-points) and 25 s (1,920 k-points) on 4 vCPUs (AMD EPYC).", "Together these used 86 vCPU-minutes.", "Its runs, timed or not, include those on the perfect crystal, but not any shared ones behind its element's energy."]}}